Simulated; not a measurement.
{"formula": "GaAl4P5", "space_group": "Imm2", "property": "point defect", "of": {"defect": "C on P's site", "site": ["P", "4d", 0, 0.3, 0.7502]}, "method": {"name": "r²SCAN supercell at one k-point, searched from several starting structures in PBEsol, corrected for its size, and set against HSE06's band edges", "program": "VASP 6.6.1, with our DFT code for the band edges and the permittivity, and pydefect 0.10.1 for the correction", "known_error": "Twenty-four acceptors' levels were 0.26 eV from measured ones on average, and mostly too deep; formation energies were 0.5 eV off for Schottky and Frenkel pairs, nearly all in halides, and a like calculation of neutral oxygen vacancies was 0.8 eV off."}, "notes": ["Only the nearest neighbours are listed, so longer bonds may be left out.", "The remaining notes are on the crystal's structure and ground state.", "The gap in r²SCAN is typically 20 to 30% too narrow, by our tests."], "caution": "Some of these results are doubtful; see the notes after them.", "values": {"host_band_gap_eV": 2.27, "stable_charges": [0, -1], "transition_levels": [{"charges": "0/-1", "above_valence_band_eV": 0.07, "below_conduction_band_eV": 2.2, "kind": "shallow acceptor"}], "formation_energy_with_fermi_level_at_valence_band_top_eV": {"0": 2.19, "-1": 2.27}, "formation_energy_with_fermi_level_in_mid_gap_eV": 1.13, "growth_for_these_energies": {"favours_the_defect": "most", "chemical_potentials_from_elements_at_0_K_eV": {"C": 0.0, "P": -1.05}, "in_equilibrium_with": ["elemental C", "elemental Ga", "solid AlP from the Materials Project"]}}, "structure": {"cell": {"a": 3.873, "b": 19.354, "c": 5.471}, "sites": [["Ga", "2a", 0, 0, 0], ["Al", "4d", 0, 0.1998, 0.0002], ["Al", "4d", 0, 0.4002, 0], ["P", "2b", 0, 0.5, 0.7497], ["P", "4d", 0, 0.0999, 0.7497], ["P", "4d", 0, 0.3, 0.7502]], "relaxed_in": "r²SCAN", "starting_structure": "a guess, made by putting other elements into another crystal's structure, and relaxing or resizing it with learned potentials"}, "ground_state": {"method": "r²SCAN", "program": "our DFT code", "energy_above_hull_meV_per_atom": 2, "magnetic_order": "none"}, "notes_on_the_results": {"notes": ["Charges from +1 to −1 were calculated, in a supercell of 50 atoms whose images lie 9.5 Å apart. There, at one mean-value k-point, away from Γ, VASP relaxed ten defect structures with PBEsol, and then, with r²SCAN, the best at each charge that the defect held. A relaxation stops, often at its first step in the second functional, once it is predicted to gain under 4 meV more in the first or 8 meV in the second, and that gain is counted. One that runs out of steps may have up to 50 meV left. The size correction (after Kumagai and Oba) uses a static permittivity of 9.9. Of three sites it is on the one that is lowest at a charge of −1, by 0.15 and 0.31 eV in PBEsol. Its other charges were started only there, and on another site its levels may differ.", "Aligned by the mean electrostatic potential, HSE06's valence-band top lies 0.31 eV below r²SCAN's, and its conduction-band bottom 0.05 eV above r²SCAN's, whose gap is 1.91 eV with the supercell's settings. Unless it is said below, a deep level stays put while those edges move, so its depth changes by that edge's shift.", "The level (0/−1) is shallow: no deeper state of its hole was found by a search that began in PBEsol, and a hydrogen-like model with a calculated band mass of 0.53 free-electron masses binds it by roughly 0.074 eV.", "At a charge of −1, it has 4 Al at 2.01 Å, where P had 4 Al at 2.37 Å.", "These energies put the crystal 2 meV per atom above its competing phases of other formulas, which is within the functional's error, so it is taken as level with them, which narrows the chemical potentials' range or fixes them.", "With the Fermi level at the valence-band top, the formation energy is 3.33 eV at a charge of +1. By these runs that charge is never stable, and in a larger cell the defect may not keep it.", "With the Fermi level less than 0.01 eV below the conduction-band bottom its energy is below zero, so it would form until it had pushed the Fermi level back."]}, "run_times": {"this_property": ["Our DFT code, r²SCAN single point (10 atoms, 48 k-points): 7 s on 4 vCPUs (AMD EPYC).", "Our DFT code, HSE06 single point with band energies (10 atoms, 64 k-points, bands at 2 k-points): 63 s on 16 vCPUs (AMD EPYC).", "Our DFT code, r²SCAN single point with band energies (10 atoms, 144 k-points, bands at 4 k-points): 11 s on 4 vCPUs (AMD EPYC).", "Our DFT code, r²SCAN DFPT Γ-point phonons, permittivity and Born charges with their ground state (10 atoms, 80 k-points, further k-points of its own for the field's response): 35 s on 16 vCPUs (AMD EPYC).", "pydefect, finite-size charge corrections, 9 runs: 2 s each on 4 vCPUs (Intel Xeon), summing to 18 s.", "Its runs, timed or not, include those on the perfect crystal, and any on an element, but not those behind its hull of competing phases."]}}